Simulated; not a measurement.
{"formula": "Y4SnGe2", "space_group": "I-42d", "property": "plasma frequency and Fermi velocity", "method": {"name": "r²SCAN", "program": "The DFT code and BoltzTraP2 26.3.1", "known_error": "In our tests on 28 metals, its plasma frequencies missed the measured ones by 13% in the median and were mostly too high, most of all in the magnets Fe and FeSn, at 1.7 and 2.6 times the measured."}, "notes": ["BoltzTraP2 interpolated the bands from 943 irreducible k-points. The sums over the Fermi surface are at 300 K, without spin–orbit coupling. The plasma frequency is Drude's, unscreened. All electrons are taken to have one mean free path λ, which isn't calculated. Correlations that make electrons heavier are left out."], "caution": "Some of these results are doubtful; see the notes after them.", "values": {"plasma_frequency_eV": 0.74, "rms_fermi_velocity_1e5_m_per_s": 2.71, "resistivity_times_mean_free_path_1e-16_ohm_m2": 341, "lowest_plasma_frequency_eV": 0.69, "highest_plasma_frequency_eV": 0.83, "resistivity_times_mean_free_path_along_best_axis_1e-16_ohm_m2": 264, "resistivity_times_mean_free_path_along_worst_axis_1e-16_ohm_m2": 400}, "structure": {"cell": {"a": 9.043, "c": 8.935}, "sites": [["Y", "16e", 0.0664, 0.1786, 0.3147], ["Sn", "4a", 0, 0, 0], ["Ge", "8d", 0.3731, 0.25, 0.125]], "relaxed_in": "r²SCAN", "starting_structure": "a calculated one from the Alexandria database"}, "ground_state": {"method": "r²SCAN", "program": "dft", "energy_above_hull_meV_per_atom": 21, "magnetic_order": "none"}, "notes_on_the_results": {"notes": ["The plasma frequency is 0.69 eV in the ab plane and 0.83 along c, with a root mean square of 0.74. On their own k-mesh, these sums have 0.075 states per eV and atom at the Fermi level.", "The resistivity times λ is 400 × 10⁻¹⁶ Ω m² in the ab plane and 264 along c, with a harmonic mean of 341.", "In this method it has few carriers, whose number rests on a slight overlap of the bands, so these figures are only rough."]}, "run_times": {"this_property": ["r²SCAN single point with band energies (14 atoms, 5×5×5 k-mesh, bands at 27 k-points): 27 s on 4 vCPUs (AMD EPYC).", "r²SCAN single point with band energies, 8 runs (14 atoms, 5×5×5 k-mesh): from 17 s (bands at 66 k-points) to 90 s (bands at 943 k-points) on 16 vCPUs (AMD EPYC), summing to 5.9 min.", "BoltzTraP2, band interpolation and Boltzmann transport, 5 runs (14 atoms, 9 bands): from 3 s (27 irreducible k-points) to 9 s (943 irreducible k-points) on 4 vCPUs (AMD EPYC), summing to 24 s.", "Together these used 98 vCPU-minutes."]}}